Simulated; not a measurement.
{"formula": "CsLiSO4", "space_group": "Pnma", "property": "the elastic constants, and the bulk, shear and Young's moduli", "method": {"name": "small strains, starting from the crystal as relaxed in PBE", "program": "our DFT code", "run_in": "PBE", "as_run": ["Our DFT code strained the relaxed crystal, in PBE."], "in_general": "The cell is strained slightly along each independent direction, its atoms are relaxed, and the elastic constants are read from the stresses, in the ground state's own method and magnetic order. The moduli are Hill's means for a dense polycrystal at 0 K. They say how a perfect crystal gives at first, and nothing of when it yields or breaks. Our DFT code, VASP or ABINIT gives the forces and stresses, and our own scripts fit the constants to them. Outside our DFT code they also relax the atoms, and they correct VASP's stress for its cutoff."}, "notes": ["Our DFT code strained the relaxed crystal, in PBE."], "caution": "Some of these results are doubtful; see the notes after them.", "structure": {"cell": {"a": 8.961, "b": 5.526, "c": 9.693}, "sites": [["Cs", "4c", 0.0082, 0.25, 0.2086], ["Li", "4c", 0.3292, 0.25, 0.9122], ["S", "4c", 0.2102, 0.25, 0.5777], ["O", "4c", 0.0448, 0.25, 0.591], ["O", "4c", 0.2806, 0.25, 0.7172], ["O", "8d", 0.2391, 0.5296, 0.0004]], "relaxed_in": "PBE", "starting_structure": "a measured one from the Crystallography Open Database"}, "values": {"bulk_modulus_in_GPa": null, "shear_modulus_in_GPa": null, "Young's_modulus_in_GPa": null}, "notes_on_the_results": {"notes": ["Stiffness: a strain of about 1% moves atoms by up to 0.38 Å, too far for the stresses to be taken as linear in it, so there are no reliable elastic constants. The crystal is very soft along that motion, or unstable. Atoms of the site O2 move furthest, one of them roughly along b, under the strain ε₁ = +1%, ε₄ = +1.5% (x along a and y in the plane of a and b).", "A linear fit to the stresses all the same gives, in GPa, C₁₁ = 32.5, C₁₂ = 14.7, C₁₃ = 16.4, C₂₂ = 57.9, C₂₃ = 28.1, C₃₃ = 54.5, C₄₄ = 10.3, C₅₅ = 12.3, C₆₆ = 9.2 (atoms relaxed under strains of about 1%, x along a and y in the plane of a and b). Hill's mean of those gives a bulk modulus of 27.6 GPa and a shear modulus of 11.8 GPa. These numbers may be far off, and don't count as results."]}, "run_times": {"this_calculation": ["Our DFT code, PBE relaxation in a fixed cell for the elastic constants, 6 runs (28 atoms, 54 k-points): from 58 s (16 steps) to 3.4 min (18 steps) on 16 vCPUs, summing to 11 min."]}}